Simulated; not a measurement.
{"formula": "MgSn2O3", "space_group": "Pnma", "property": "point defect", "of": {"defect": "Ce on Sn's site", "site": ["Sn", "4c", 0.3571, 0.25, 0.8326]}, "method": {"name": "HSE06 supercell at one k-point, with the atoms held where r²SCAN left them after a search in PBEsol, and corrected for its size", "program": "VASP 6.6.1, with our DFT code for the band gap and the permittivities, and pydefect 0.10.1 for the correction", "known_error": "Levels of a 4f shell weren't checked against measurement, but in r²SCAN Eu's lay 1.1 and 2.9 eV nearer the valence band, in two crystals, than an empirical model of spectra puts them."}, "notes": ["The remaining notes are on the crystal's structure and ground state.", "The gap in r²SCAN is typically 20 to 30% too narrow, by our tests."], "caution": "Some of these results are doubtful; see the notes after them.", "structure": {"cell": {"a": 6.298, "b": 3.62, "c": 16.485}, "sites": [["Mg", "4c", 0.2205, 0.25, 0.1681], ["Sn", "4c", 0.2677, 0.25, 0.5037], ["Sn", "4c", 0.3571, 0.25, 0.8326], ["O", "4c", 0.0409, 0.25, 0.2675], ["O", "4c", 0.088, 0.25, 0.0513], ["O", "4c", 0.1771, 0.25, 0.6346]], "relaxed_in": "r²SCAN", "starting_structure": "a calculated one from the Open Quantum Materials Database"}, "values": {"stable_charges": null, "transition_levels": null}, "ground_state": {"method": "r²SCAN", "program": "our DFT code", "energy_above_hull_meV_per_atom": 101, "magnetic_order": "none"}, "notes_on_the_results": {"notes": ["Charges from +2 to −2 were calculated, in a supercell of 96 atoms whose images lie 9.6 Å apart. There, at one mean-value k-point, away from Γ, VASP relaxed 22 defect structures with PBEsol, and then, with r²SCAN, the best at each charge that the defect held. A relaxation stops, often at its first step in the second functional, once it is predicted to gain under 4 meV more in the first or 8 meV in the second, and that gain is counted. One that runs out of steps may have up to 50 meV left. The size correction (after Kumagai and Oba) uses a static permittivity of 12 to 20 by axis. Of two sites it is on the one that is lowest at a charge of +2, by 0.02 eV in PBEsol. Its other charges were started only there, and on another site its levels may differ.", "VASP then ran HSE06 on five of the defect's structures and on the perfect cell, with the atoms held. Those are the states that were stable in r²SCAN or might become so, with any other spin that lay lowest in PBEsol but that neither of the two could hold, and the hybrid hasn't tested any other charge. The valence-band top is the perfect cell's highest level, moved by r²SCAN's step from its k-point to the true top, and the gap of 1.6 eV is HSE06's by our DFT code. These values leave out spin–orbit coupling, which hardly changes the ground state's gap.", "Its levels in HSE06 aren't settled, since not every run finished soundly.", "Counting from the valence-band top, the study from r²SCAN's energies, in the same gap, has (+1/−1) at 1.45 eV.", "These further numbers aren't settled. By HSE06's own states, at +2, +1, 0 and −1, (+1/−1) lies 0.10 eV below the conduction-band bottom."]}, "run_times": {"this_property": ["Our DFT code, r²SCAN single point (24 atoms, 30 k-points): 14 s on 4 vCPUs (AMD EPYC).", "Our DFT code, HSE06 single point with band energies (24 atoms, 64 k-points, bands at 1 k-point): 2.7 min on 32 vCPUs (AMD EPYC).", "Our DFT code, r²SCAN single point with band energies (24 atoms, 64 k-points, bands at 4 k-points): 30 s on 4 vCPUs (AMD EPYC).", "Our DFT code, r²SCAN DFPT Γ-point phonons, permittivity and Born charges with their ground state (24 atoms, 48 k-points, 231-point k-mesh for the density and further k-points of its own for the field's response): 4.8 min on 16 vCPUs (AMD EPYC).", "pydefect, finite-size charge corrections, 23 runs: 2 to 4 s each on 4 vCPUs, summing to 58 s.", "Its runs, timed or not, include those on the perfect crystal, and the semilocal search for the defect's structures."]}}